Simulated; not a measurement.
{"formula": "Ni5Pt4Au", "space_group": "P4/mmm", "property": "plasma frequency and Fermi velocity", "method": {"name": "r²SCAN", "program": "The DFT code and BoltzTraP2 26.3.1", "known_error": "In our tests on 28 metals, its plasma frequencies missed the measured ones by 13% in the median and were mostly too high, most of all in the magnets Fe and FeSn, at 1.7 and 2.6 times the measured."}, "notes": ["BoltzTraP2 interpolated the bands from 180 irreducible k-points. The sums over the Fermi surface are at 300 K, without spin–orbit coupling. The plasma frequency is Drude's, unscreened. All electrons are taken to have one mean free path λ, which isn't calculated. Correlations that make electrons heavier are left out.", "These are the figures of the magnetic order that is given, and can change much with that order.", "The remaining notes are on the crystal's structure and ground state.", "r²SCAN can give a metal moments that are too large, or that the real one lacks, and can choose the wrong order."], "caution": "The crystal's structure or ground state is in some doubt; see the notes after the results.", "structure": {"cell": {"a": 2.724, "c": 17.915}, "sites": [["Ni", "1a", 0, 0, 0], ["Ni", "2g", 0, 0, 0.1982], ["Ni", "2g", 0, 0, 0.3945], ["Pt", "2h", 0.5, 0.5, 0.099], ["Pt", "2h", 0.5, 0.5, 0.297], ["Au", "1d", 0.5, 0.5, 0.5]], "relaxed_in": "r²SCAN", "starting_structure": "a calculated one from the Alexandria database"}, "values": {"plasma_frequency_eV": 5.92, "rms_fermi_velocity_1e5_m_per_s": 4.19, "resistivity_times_mean_free_path_1e-16_ohm_m2": 7.87, "lowest_plasma_frequency_eV": 5.05, "highest_plasma_frequency_eV": 6.31, "resistivity_times_mean_free_path_along_best_axis_1e-16_ohm_m2": 6.54, "resistivity_times_mean_free_path_along_worst_axis_1e-16_ohm_m2": 13.3, "spin_polarisation_of_current_percent": 49}, "ground_state": {"method": "r²SCAN", "program": "dft", "energy_above_hull_meV_per_atom": 32, "magnetic_order": "ferromagnetic", "kind_of_order_is_decided_in_this_method": false}, "notes_on_the_results": {"notes": ["The plasma frequency is 6.31 eV in the ab plane and 5.05 along c, with a root mean square of 5.92.", "The resistivity times λ is 6.54 × 10⁻¹⁶ Ω m² in the ab plane and 13.3 along c, with a harmonic mean of 7.87.", "The mean plasma frequency is 5.11 eV for the majority spin and 2.99 eV for the minority spin, which add in squares. In these sums the two spins have 0.19 and 0.83 states per eV and atom, with root-mean-square velocities of 8.37 and 2.35 × 10⁵ m/s. With one relaxation time, the current's spin polarisation is 49%, in favour of the majority spin.", "The remaining notes are on the crystal's structure and ground state.", "The magnetic order is undecided, since the lowest states are too close to rank with confidence."]}, "run_times": {"this_property": ["r²SCAN single point with band energies, 3 runs (10 atoms, 676 k-points, spin-polarised): from 18 s (bands at 77 k-points) to 43 s (bands at 320 k-points) on 16 vCPUs (AMD EPYC), summing to 90 s.", "BoltzTraP2, band interpolation and Boltzmann transport, 2 runs (10 atoms, 35 bands): 70 s (180 irreducible k-points) and 84 s (77 irreducible k-points) on 4 vCPUs (AMD EPYC).", "Together these used 34 vCPU-minutes."]}}